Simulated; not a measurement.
{"formula": "Ca2MnN3", "space_group": "C2/c", "property": "magnetic ordering temperature, exchange couplings and magnons", "method": {"name": "r²SCAN linear response, with a classical Monte Carlo", "program": "The DFT code and UppASD 6.0.2"}, "notes": ["The spins are turned slightly, with all the electrons free to relax, and the energy is mapped on E = −Σ J e·e over pairs of unit vectors, so a positive J favours parallel spins.", "The magnons are from linear spin-wave theory without anisotropy.", "The Curie–Weiss temperature is much rougher than an ordering temperature, and can have the wrong sign where couplings compete.", "A coupling's neighbours are the number of such pairs that an atom of its first site has, on average.", "With the same couplings, quantum spins S would have mean-field and Curie–Weiss temperatures (S + 1)/S times as large as these classical ones.", "The remaining notes are on the crystal's structure and ground state.", "r²SCAN can choose the wrong magnetic order, or give one to a crystal that really has none."], "caution": "Some of these results are doubtful; see the notes after them.", "structure": {"cell": {"a": 5.395, "b": 10.339, "c": 11.547, "beta": 91.78}, "sites": [["Ca", "8f", 0.2395, 0.2012, 0.3535], ["Ca", "8f", 0.2414, 0.1107, 0.9236], ["Mn", "8f", 0.2416, 0.4984, 0.8379], ["N", "4e", 0, 0.4282, 0.25], ["N", "4e", 0, 0.9819, 0.25], ["N", "8f", 0.2085, 0.3345, 0.8664], ["N", "8f", 0.2355, 0.0935, 0.5393]], "relaxed_in": "r²SCAN", "starting_structure": "a guess, made by putting other elements into another crystal's structure, and relaxing or resizing it with learned potentials"}, "values": {"neel_temperature_K": 56, "mean_field_temperature_K": 176, "curie_weiss_temperature_K": -176, "model_keeps_the_order": true, "magnon_bandwidth_meV": 47, "fastest_magnon_speed_km_per_s": 18, "slowest_magnon_speed_km_per_s": 3.3, "mean_spins_with_what_they_induce_μB": {"Mn": 1.72}, "chief_couplings": [{"pair": "Mn–Mn", "distance_Å": 3.25, "neighbours": 1, "spins": "opposed", "J_meV": -5.4}, {"pair": "Mn–Mn", "distance_Å": 3.5, "neighbours": 1, "spins": "opposed", "J_meV": -32.5}, {"pair": "Mn–Mn", "distance_Å": 4.6, "neighbours": 1, "spins": "opposed", "J_meV": -3.1}, {"pair": "Mn–Mn", "distance_Å": 4.63, "neighbours": 1, "spins": "opposed", "J_meV": -3.0}, {"pair": "Mn–Mn", "distance_Å": 5.56, "neighbours": 2, "spins": "parallel", "J_meV": 0.8}, {"pair": "Mn–Mn", "distance_Å": 6.35, "neighbours": 1, "spins": "parallel", "J_meV": -1.6}]}, "ground_state": {"method": "r²SCAN", "program": "dft", "energy_above_hull_meV_per_atom": 0, "magnetic_order": "antiferromagnetic"}, "notes_on_the_results": {"notes": ["In this calculation it is an insulator.", "All of one atom's couplings add up to: Mn +45.6 meV. In such a sum each counts as positive where it favours this order. The model fades them out between 7 and 14 Å, and each sum is of the faded ones, though the chief couplings are given whole. In the model, parallel spins lie 46 meV per spin above this order, with the structure held.", "In the model this order is stable against every small turn, so no spiral, canting or other order lies lower.", "In one direction its order has next to no stiffness, since its layers or chains are hardly coupled or since couplings cancel, and a lone layer or chain of such spins never quite orders. So the Monte Carlo's figure is only an estimate: the temperature at which the order spreads across the finite sample that was simulated, or across one of its layers. Whether and where the real crystal orders would depend on its anisotropy and on quantum fluctuations, which are left out.", "The response is on a k-mesh of 54 points, with a smearing of 0.05 eV.", "For Cr, Mn, Fe and Ni, r²SCAN's couplings are usually too strong (judging by Alaei et al., arXiv:2504.15764). Classical spins order too low, which partly hides that in the temperature.", "The remaining notes are on the crystal's structure and ground state.", "Without a U, the gap in r²SCAN of a compound with moments on an open d shell can be several times too narrow."]}, "run_times": {"this_property": ["r²SCAN single point (48 atoms, 24 k-points, spin-polarised, light settings): 16 s on 16 vCPUs (AMD EPYC).", "r²SCAN single point with exchange couplings (48 atoms, 54 k-points, spin-polarised): 11 min on 16 vCPUs (Intel Xeon).", "UppASD, classical Heisenberg Monte Carlo temperature scan with the model's ground state and spin waves (8 spins and 572 couplings per cell, supercells of some thousands of spins): 3.3 min on 2 vCPUs (AMD EPYC).", "Together these used 3.2 vCPU-hours."]}}